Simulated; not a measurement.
{"formula": "Cs8Ni3O8", "space_group": "C2/m", "property": "effective masses", "method": {"name": "r²SCAN+U+rVV10 without spin–orbit coupling or phonons, as the bare bands' conductivity masses, averaged over each edge's carriers at 300 K", "program": "The DFT code and BoltzTraP2 26.3.1"}, "notes": ["A carrier's mass is the harmonic mean over directions.", "The distance to the next band is the least at one k-point, among the states within 0.1 eV of the edge.", "The masses are averaged over magnetic domains.", "The moments are held in their order, which a real crystal may have lost at 300 K. Another order, even of nearly the same energy, can halve or double a heavy mass.", "Values are capped at 50 mₑ. A heavier mass is only rough, and the interpolation's noise can make it far too light.", "These masses can depend strongly on the U, and with the same U two codes differed by a quarter in one of our tests. Real carriers in such a crystal may hop as small polarons, which are left out.", "The remaining notes are on the crystal's structure and ground state.", "In our tests on oxides, the gap in r²SCAN with a U missed measured ones by 0.5 eV on average, and was about as often too wide as too narrow.", "r²SCAN+U+rVV10 can choose the wrong magnetic order, or give one to a crystal that really has none."], "caution": "Some of these results are doubtful; see the notes after them.", "values": {"electron_mass_mₑ": "over 50", "electron_masses_by_direction_mₑ": {"along b": "over 50", "at 6° from c": "over 50", "at 6° from the normal to the bc plane": "over 50"}, "electron_density_of_states_mass_mₑ": 19, "effective_density_of_conduction_states_at_300_K_per_cm3": 2e+21, "distance_to_the_next_conduction_band_of_its_spin_eV": 0.02, "hole_mass_mₑ": 9.5, "hole_masses_by_direction_mₑ": {"along b": 3.3, "along c": "over 50", "normal to the bc plane": "over 50"}, "hole_density_of_states_mass_mₑ": 8.9, "effective_density_of_valence_states_at_300_K_per_cm3": 6.6e+20, "distance_to_the_next_valence_band_of_its_spin_eV": 0.03}, "structure": {"cell": {"a": 20.298, "b": 5.989, "c": 8.324, "beta": 105.34}, "sites": [["Cs", "4i", 0.1048, 0, 0.4714], ["Cs", "4i", 0.1687, 0, 0.9662], ["Cs", "4i", 0.3057, 0, 0.7042], ["Cs", "4i", 0.4786, 0, 0.2518], ["Ni", "2a", 0, 0, 0], ["Ni", "4i", 0.3117, 0, 0.2925], ["O", "4i", 0.015, 0, 0.8101], ["O", "4i", 0.2327, 0, 0.3395], ["O", "4i", 0.3259, 0, 0.0955], ["O", "4i", 0.3873, 0, 0.4675]], "relaxed_in": "r²SCAN+U+rVV10 (U = 2.4 eV on Ni)", "starting_structure": "a calculated one from the Alexandria database"}, "ground_state": {"method": "r²SCAN+U+rVV10", "program": "dft", "energy_above_hull_meV_per_atom": 19, "magnetic_order": "antiferromagnetic"}, "notes_on_the_results": {"notes": ["Electrons: 84 mₑ along b, 1100 at 6° from c and 4600 at 6° from the normal to the bc plane, with a harmonic mean of 230. Their density-of-states mass, with all bands and valleys, is 18.6 mₑ. At the edge's own wavevector, the next band of its spin lies 0.03 eV higher. Among the states within 0.1 eV of the edge, that vertical distance falls to about 0.02 eV.", "Holes: 3.31 mₑ along b, 71 along c and 2100 normal to the bc plane, with a harmonic mean of 9.47. Their density-of-states mass, with all bands and valleys, is 8.85 mₑ. At the edge's own wavevector, the next band of its spin lies 0.08 eV lower. Among the states within 0.1 eV of the edge, that vertical distance falls to about 0.03 eV.", "The gap of these bands, 1.48 eV, is well under HSE06's, 2.65, but HSE06 can overstate the gaps of such compounds, so either may be the nearer.", "The magnetic cell is twice as large as the crystal's primitive cell. That folds the bands, so the next band can be the same one, brought from another wavevector."], "on_the_method": {"known_error": "We have no test on magnets or on bands as narrow as its electrons' and holes', whose masses depend strongly on the functional and the U, and whose real carriers often hop as small polarons."}}, "run_times": {"this_property": ["r²SCAN+U+rVV10 single point with band energies, 4 runs (38 atoms, 50 k-points, spin-polarised): from 67 s (bands at 31 k-points) to 8.7 min (bands at 320 k-points) on 16 vCPUs, summing to 21 min.", "BoltzTraP2, band interpolation and Boltzmann transport (38 atoms, 24 bands, 203 irreducible k-points): 4 s on 4 vCPUs (AMD EPYC).", "Together these used 5.5 vCPU-hours."]}}